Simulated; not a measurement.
{"formula": "C14H30N4O10", "space_group": "P-1", "property": "relaxed structure and formation energy", "method": {"name": "r²SCAN+rVV10", "program": "dft", "known_error": "On molecular and organic crystals with hydrogen in our tests, none with a Hubbard U, it put 14 formation energies 0.1 eV per atom below their measured enthalpies, and made volumes 5% too small, on average. Its competing phases and elements may have used any of our builds. Put on one zero, their energies agreed within 0.13 meV per atom in nine of ten, but about one magnetic run in fifty ended in another state."}, "notes": ["The hull is built from a list of measured and predicted phases of these elements, in the same method. Most of those were relaxed by a learned potential and then loosely by DFT, which in a few left the potential's cell as it was.", "The formation energy leaves out zero-point energy, which matters with so much hydrogen, and in our tests those of compounds rich in N–H bonds lay 0.06 to 0.19 eV per atom below their measured enthalpies.", "The cohesive energy is relative to free atoms, and not to free molecules.", "An organic compound can lie far above the hull and still keep, since its bonds change only over high barriers.", "The groups are judged by their atoms' distances, and leave out bonds to metals.", "A label such as C1 counts that element's sites, in the structure's order.", "The formation energy is relative to graphite, H₂ molecules, O₂ molecules and N₂ molecules.", "Our list of phases has no other structure of this formula, so none was compared.", "In a crystal of molecules, the gap in r²SCAN+rVV10 was typically 35 to 45% narrower than by G₀W₀ in our tests."], "values": {"formation_energy_eV_per_atom": -0.547, "energy_above_hull_meV_per_atom": 99, "cohesive_energy_eV_per_atom": 4.44, "band_gap_eV": 3.5, "gap_is_direct": true, "least_direct_gap_eV": 3.5, "density_g_per_cm3": 1.39, "volume_Å3_per_atom": 8.51, "magnetic_order": "none", "covalent_groups_of_non_metals_per_formula_unit": {"C10H2O8": 1, "CH6N": 4, "H2O": 2}, "dimensions_of_bonding": 0, "is_polar": false, "nearest_neighbours_Å": {"H–O": 0.99, "H–N": 1.03, "C–H": 1.08, "C–O": 1.26, "C–C": 1.39}, "neighbours": {"C1": "1 H at 1.08 Å and 2 C at 1.39 Å (C–C–C 122°)", "C2 and C4": "3 C at 1.39 to 1.51 Å", "C3 and C6": "3 H at 1.09 Å and 1 N at 1.48 Å", "C5 and C7": "2 O at 1.26 Å (124 to 125° apart) and 1 C at 1.50 to 1.51 Å", "H1, H2, H3, H4, H5, H8 and H9": "1 C at 1.08 to 1.09 Å", "H6, H7, H11 and H15": "1 N at 1.03 to 1.04 Å, facing 1 O at 1.76 to 1.84 Å (N–H···O 153 to 166°)", "H10 and H14": "1 O at 0.99 Å, facing 1 O at 1.69 to 1.72 Å (O–H···O 166 to 173°)", "H12 and H13": "1 N at 1.05 Å, facing 1 O at 1.67 to 1.74 Å (N–H···O 164 to 170°)", "O1, O2, O4 and O5": "1 C at 1.26 Å", "O3": "2 H at 0.99 Å (106° apart)", "N1 and N2": "3 H at 1.03 to 1.05 Å and 1 C at 1.48 Å"}, "lowest_mixture_of_other_formulas": [{"formula": "NH3·H2O", "space_group": "Pbca", "share_of_atoms": 0.362, "formation_energy_eV_per_atom": -0.675}, {"formula": "H2O", "space_group": "R-3", "share_of_atoms": 0.259, "formation_energy_eV_per_atom": -1.067, "structure_is_from": "the Materials Project"}, {"formula": "C", "share_of_atoms": 0.233}, {"formula": "(NH4)2CO3·H2O", "space_group": "Pnma", "share_of_atoms": 0.147, "formation_energy_eV_per_atom": -0.855, "structure_is_from": "OQMD"}], "energy_above_that_mixture_meV_per_atom": 99}, "structure": {"cell": {"a": 7.88, "b": 7.997, "c": 9.022, "alpha": 116.63, "beta": 94.51, "gamma": 99.46}, "sites": [["C", "2i", 0.0567, 0.0385, 0.3759], ["C", "2i", 0.1064, 0.0811, 0.6584], ["C", "2i", 0.0849, 0.5319, 0.3148], ["C", "2i", 0.1649, 0.1198, 0.5321], ["C", "2i", 0.2061, 0.1726, 0.835], ["C", "2i", 0.2765, 0.8035, 0.0792], ["C", "2i", 0.3437, 0.2402, 0.558], ["H", "2i", -0.0187, 0.4154, 0.3021], ["H", "2i", 0.0456, 0.5832, 0.2271], ["H", "2i", 0.1041, 0.0686, 0.2789], ["H", "2i", 0.1101, 0.6467, 0.4435], ["H", "2i", 0.139, 0.7308, 0.04], ["H", "2i", 0.233, 0.3775, 0.1468], ["H", "2i", 0.2777, 0.3867, 0.3397], ["H", "2i", 0.2952, 0.9402, 0.0769], ["H", "2i", 0.3232, 0.8275, 0.2054], ["H", "2i", 0.3107, 0.8525, 0.737], ["H", "2i", 0.345, 0.5438, 0.9436], ["H", "2i", 0.3567, 0.5717, 0.3063], ["H", "2i", 0.355, 0.6799, 0.8438], ["H", "2i", 0.4252, 0.7159, 0.6261], ["H", "2i", 0.5102, 0.7426, 0.0095], ["O", "2i", 0.1903, 0.3391, 0.9337], ["O", "2i", 0.289, 0.0758, 0.8791], ["O", "2i", 0.3193, 0.7172, 0.6777], ["O", "2i", 0.3802, 0.2763, 0.44], ["O", "2i", 0.4463, 0.2935, 0.6928], ["N", "2i", 0.2468, 0.4612, 0.2761], ["N", "2i", 0.3791, 0.6822, 0.9614]], "relaxed_in": "r²SCAN+rVV10", "before_relaxation": {"source": "a measured one from the Crystallography Open Database", "space_group": "P-1", "cell": {"a": 7.984, "b": 8.196, "c": 9.193, "alpha": 115.96, "beta": 96.23, "gamma": 99.9}, "sites": [["C", "2i", 0.0604, 0.0328, 0.3791], ["C", "2i", 0.1019, 0.0873, 0.6605], ["C", "2i", 0.1024, 0.5094, 0.3133], ["C", "2i", 0.1649, 0.1204, 0.5371], ["C", "2i", 0.1974, 0.1808, 0.8387], ["C", "2i", 0.279, 0.8063, 0.0804], ["C", "2i", 0.3439, 0.2424, 0.5676], ["H", "2i", 0.013, 0.4, 0.297], ["H", "2i", 0.064, 0.556, 0.234], ["H", "2i", 0.1034, 0.0554, 0.2945], ["H", "2i", 0.132, 0.6, 0.431], ["H", "2i", 0.156, 0.749, 0.042], ["H", "2i", 0.238, 0.367, 0.156], ["H", "2i", 0.294, 0.375, 0.321], ["H", "2i", 0.304, 0.92, 0.077], ["H", "2i", 0.311, 0.816, 0.19], ["H", "2i", 0.319, 0.874, 0.753], ["H", "2i", 0.331, 0.56, 0.947], ["H", "2i", 0.352, 0.541, 0.296], ["H", "2i", 0.356, 0.686, 0.863], ["H", "2i", 0.42, 0.751, 0.654], ["H", "2i", 0.49, 0.728, 0.014], ["O", "2i", 0.1807, 0.3405, 0.9308], ["O", "2i", 0.278, 0.0905, 0.8874], ["O", "2i", 0.331, 0.7452, 0.6968], ["O", "2i", 0.3847, 0.2685, 0.4499], ["O", "2i", 0.4408, 0.3082, 0.7063], ["N", "2i", 0.2591, 0.4424, 0.2713], ["N", "2i", 0.3732, 0.6826, 0.9688]]}}, "measured": ["Measured at 298 K: a = 7.984 Å, b = 8.196 Å, c = 9.193 Å, α = 115.96°, β = 96.23° and γ = 99.90° (Ejsmont and Zaleski, Acta Crystallographica E, 2006; COD 2209509). The relaxed volume is 5.3% smaller. In the measured cell, the relaxed fractional coordinates put every atom but H within 0.25 Å of its measured place, and every H within 0.43 Å. A measured place of H is often rough, above all where it was found with X-rays, which hardly see H and put it too near the atom that it is bonded to."], "notes_on_the_results": {"notes": ["DFT reaches this structure both by itself and after a learned potential has taken the relaxation's first steps. No distortion of lower symmetry was looked for, except any that an order of spins or orbitals brings, so the crystal may be unstable against one.", "Its volume ends 5% smaller than in the measured structure from which it began. The calculation leaves out thermal and zero-point expansion.", "The strongest bonds, judged by their lengths, form separate C₁₀H₂O₈, CH₃NH₃ and H₂O groups, and the shortest contact between those is H–O at 1.67 Å. Between atoms other than H it is O–O at 2.67 Å.", "No moments survive from a start with parallel spins.", "The band gap is direct, at the zone-boundary point k = (0, 0.5, 0). The valence bands are as high at the zone-boundary point k = (0, 0, 0.5), to within 0.01 eV. Here k is in the reciprocal axes of the conventional cell."]}, "run_times": {"relaxation_and_ground_state": ["The learned potential PET-MAD, first guess at the structure, which DFT may not use (58 atoms): 38 s on 4 vCPUs (Intel Xeon).", "r²SCAN+rVV10 single point, 2 runs (58 atoms, 3×3×3 k-mesh, spin-polarised): 8 to 23 s each on 16 vCPUs.", "r²SCAN+rVV10 relaxation, 4 runs (58 atoms): from 8 s (18 k-points, 6 steps) to 52 s (96 k-points, 2 steps) on 16 vCPUs, summing to 2.0 min.", "r²SCAN+rVV10 single point with band energies, 2 runs (58 atoms, 3×3×3 k-mesh): 15 s (bands at 106 k-points) and 16 s (bands at 47 k-points) on 16 vCPUs.", "Together these used 51 vCPU-minutes."]}}